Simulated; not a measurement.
{"material": "amorphous SiO₂/largely crystalline HfO₂ with an oxide layer of 50% Al and 50% W", "family": "dipole layers between amorphous silica and largely crystalline hafnia", "design": {"dopant": "Al", "codopant": "W", "share": 50}, "added_cations_1e14_per_cm2": {"Al": 3.63, "W": 3.63}, "method": "Learned potentials made this structure. NEP89 quenched the two films, and PET-MAD relaxed them, and then, with every mass set to 25 u, melted the middle of the stack at 5000 K, held it at 3200 K for 4.5 ps, cooled it to 1400 K in 9 ps and then to 100 K, and relaxed it. r²SCAN at 500 eV (PAW, Γ point, dipole correction) then relaxed it for up to 12 steps, towards 0.12 eV/Å. Atoms tagged 0 stayed where the potentials put them, and those tagged 2 moved as one body. The undoped stacks' and crystalline oxides' values were calculated beforehand in the DFT code, with the same PAW files. A threshold shift is the vacuum step of a blank, which is the same stack with a layer of HfO₂, less this stack's.", "check_against_measurements": "This method missed its check: for six elements, differences between mean shifts were 0.32 V off, where 0.25 was allowed and predicting no change gives 0.44. That supports a large change's direction, and not its size. The other quantities are unchecked. Measured with Al alone, in other stacks: +40 mV for each 10¹⁴/cm² (Suarez-Segovia et al., IEEE Electron Device Letters), and +0.12 V for 0.56 nm of its oxide (Zheng et al., IEEE Transactions on Electron Devices, 2022). No measured shift was compared for W.", "limits": "There is no silicon channel, gate metal or fixed charge, and the layer was put at the interface by hand. The potentials have no explicit long-range electrostatics. PET-MAD's energies favour large dipoles more than r²SCAN's do, so it probably exaggerates differences between layers. The slab's free faces can set its gap. The melt's height is fixed by an assumed volume for each oxide, which the added thickness mostly repeats.", "note": "This is one small glass. Its step scatters from glass to glass by 0.6 to 1.2 V, depending on the layer, so only the mean of many is a prediction. A state's shares are as the DFT code divides it among the atoms, and another division would give other shares.", "zero_of_the_shifts": "The blank only adds HfO₂ to HfO₂, which should shift nothing, yet its vacuum step lies 0.26 ± 0.05 V from that of the stack with no layer, for an unknown cause. So the zero of these shifts is unsure by about that much, and those from the blank were mostly more negative than the measured ones.", "threshold_shift_of_all_cells_V": {"mean": 0.095, "standard_error": 0.073, "cells": 124, "mean_from_the_stack_with_no_layer": 0.362}, "r2SCAN": {"vacuum_step_hafnia_less_silica_eV": -3.294, "slab_gap_eV": 1.918, "highest_filled_state_shares": {"Si": 0.02, "O": 0.96, "Hf": 0.0, "W": 0.0, "Al": 0.01}, "lowest_empty_state_shares": {"Si": 0.0, "O": 0.37, "Hf": 0.06, "W": 0.57, "Al": 0.0}, "threshold_shift_V": 1.821, "largest_force_left_eV_per_angstrom": 0.106, "dopants": {"Al": {"effective_coordination_number": 3.84, "oxygen_bond_angstrom": 1.762, "share_of_its_oxygens_on_Si": 0.38, "share_of_its_oxygens_on_Hf": 0.38}, "W": {"effective_coordination_number": 4.66, "oxygen_bond_angstrom": 1.845, "share_of_its_oxygens_on_Si": 0.05, "share_of_its_oxygens_on_Hf": 0.6}}, "Si_O_Si_bridges": 45, "oxygens_on_one_Si": 6, "O_O_bonds": 0}, "structure_from_the_learned_potentials": {"cell_angstrom": [10.5, 10.5, 30.0], "elements": "Si Si O O O O O Si O O Si O O O Si O O O Si O O Si Si O O O O Si O O O O Si O Si O Si O Si O O O O O Si O Si Si Si O O Si Si O O O O O O Si O O O O O Si O Si Si O Si O O O O Hf O Hf Hf Hf O O O O O O Hf Hf Hf O O O Hf Hf Hf O O O O O Hf O O O O Hf Hf O O Hf O Hf O O O Hf Hf O O O Hf Hf O O Hf O Hf Hf O Hf O Hf O O O O O O O O O O O O W O O Al Al O W O O O O O O O Al O O O O W Al O O O O W", "tags": "00011101010000001100100100011011000111101101111110000000010110110001011022212212211211211212211211212222111122221212121212111122212211111111222211111111111111111111111111", "positions_angstrom": [[7.484, 8.54, 6.348], [7.099, 0.85, 6.336], [1.597, 6.34, 6.005], [5.807, 0.762, 12.067], [5.414, 3.427, 11.832], [8.184, 10.018, 11.57], [4.735, 9.194, 9.014], [1.487, 9.889, 11.33], [6.748, 2.186, 5.47], [0.142, 9.01, 11.419], [2.865, 2.581, 6.473], [6.34, 3.605, 7.58], [8.898, 7.745, 6.394], [1.711, 3.65, 6.036], [1.023, 4.974, 6.647], [5.766, 0.5, 7.236], [4.408, 5.854, 11.54], [8.304, 4.808, 11.921], [5.43, 6.338, 6.111], [4.28, 2.982, 5.832], [7.792, 2.177, 11.259], [6.027, 9.98, 8.486], [9.657, 0.68, 8.166], [10.191, 2.972, 11.448], [5.428, 6.012, 7.726], [2.886, 7.628, 7.962], [1.308, 4.886, 8.249], [5.149, 4.65, 10.814], [2.027, 6.42, 10.331], [9.919, 5.189, 6.455], [6.683, 0.361, 9.652], [10.003, 6.584, 12.806], [6.574, 5.019, 8.363], [10.076, 2.051, 8.961], [5.82, 3.424, 6.039], [1.786, 3.198, 10.182], [7.15, 0.692, 11.165], [7.065, 1.539, 14.746], [2.865, 6.331, 11.777], [6.456, 7.503, 5.682], [3.986, 1.721, 10.431], [10.166, 5.41, 10.372], [7.07, 8.876, 7.896], [2.05, 5.476, 12.879], [8.737, 3.239, 12.051], [6.488, 4.995, 9.964], [9.231, 6.125, 11.495], [4.721, 1.955, 11.882], [9.19, 9.08, 10.685], [3.097, 2.569, 8.072], [2.08, 8.963, 5.876], [1.762, 10.338, 6.706], [2.645, 7.499, 6.358], [8.332, 1.097, 7.356], [2.472, 10.2, 8.15], [7.482, 9.965, 5.536], [10.321, 6.966, 8.406], [2.516, 9.115, 10.357], [4.007, 6.961, 5.668], [0.786, 5.962, 9.369], [3.653, 1.921, 13.043], [2.395, 1.121, 5.952], [9.414, 9.927, 9.256], [4.122, 4.217, 9.648], [0.201, 0.15, 7.036], [9.241, 6.435, 7.285], [7.943, 5.784, 7.976], [0.501, 2.251, 10.308], [3.154, 8.936, 8.884], [8.641, 7.523, 10.772], [3.24, 2.893, 9.597], [5.884, 4.93, 5.384], [5.43, 4.124, 22.6], [5.432, 7.625, 22.593], [7.957, 0.631, 22.794], [10.304, 7.576, 20.554], [7.954, 7.629, 22.791], [4.173, 0.624, 24.177], [5.256, 0.701, 20.434], [9.423, 4.127, 24.189], [2.703, 7.622, 22.784], [6.749, 0.635, 19.086], [7.699, 6.565, 14.488], [0.183, 0.638, 22.596], [8.538, 4.153, 15.6], [1.301, 5.884, 20.831], [4.175, 4.123, 24.183], [7.797, 2.517, 19.028], [2.39, 9.134, 19.101], [5.463, 2.377, 24.557], [9.39, 7.693, 16.437], [0.179, 4.125, 22.606], [9.423, 7.628, 24.178], [7.709, 5.916, 19.218], [10.293, 4.118, 20.489], [3.024, 2.37, 24.612], [8.92, 7.617, 19.073], [9.276, 2.248, 20.472], [0.215, 9.379, 24.54], [3.914, 1.183, 18.204], [1.592, 9.375, 23.073], [0.181, 7.624, 22.595], [2.707, 0.628, 22.787], [3.024, 9.373, 24.598], [8.944, 4.267, 18.972], [10.492, 0.588, 20.484], [5.22, 3.956, 20.516], [6.211, 5.899, 20.832], [8.274, 5.883, 24.611], [9.427, 0.629, 24.181], [5.434, 0.635, 22.598], [1.588, 2.375, 23.086], [3.007, 1.357, 15.682], [5.463, 9.376, 24.545], [1.146, 4.297, 18.925], [6.839, 5.877, 23.082], [2.343, 2.388, 19.036], [7.955, 4.128, 22.803], [1.06, 7.468, 18.833], [3.025, 5.878, 24.609], [5.237, 7.825, 20.491], [6.842, 9.379, 23.081], [1.264, 2.51, 20.874], [0.978, 1.978, 17.724], [7.903, 9.388, 19.317], [6.558, 2.415, 20.958], [4.172, 7.622, 24.172], [1.587, 5.872, 23.085], [8.276, 9.378, 24.609], [0.791, 7.613, 16.566], [0.214, 5.88, 24.557], [6.839, 2.379, 23.088], [1.278, 9.105, 20.928], [9.236, 9.436, 20.839], [6.559, 9.418, 20.987], [9.473, 0.187, 18.629], [4.026, 2.294, 20.526], [6.466, 7.831, 18.994], [9.17, 5.857, 20.866], [3.471, 7.107, 19.713], [8.276, 2.377, 24.616], [5.463, 5.876, 24.549], [0.215, 2.374, 24.56], [2.704, 4.124, 22.8], [8.504, 2.228, 15.313], [9.789, 0.928, 15.673], [0.106, 5.801, 15.423], [2.712, 8.651, 13.778], [3.01, 0.738, 14.037], [9.012, 2.798, 13.58], [4.062, 0.128, 16.641], [3.137, 7.766, 12.428], [4.084, 9.549, 20.252], [2.315, 6.134, 17.272], [3.659, 9.036, 17.492], [3.675, 9.709, 14.773], [1.527, 7.741, 14.678], [8.059, 2.228, 17.153], [0.818, 6.23, 13.836], [1.079, 9.544, 17.233], [5.739, 0.165, 16.422], [1.089, 0.819, 10.747], [3.609, 4.502, 19.286], [8.634, 5.987, 15.77], [0.087, 0.558, 17.209], [6.428, 4.054, 18.972], [1.782, 0.479, 19.531], [2.033, 10.131, 12.899], [7.548, 5.997, 17.243], [2.291, 5.787, 19.008]]}, "structure_after_r2SCAN": {"cell_angstrom": [10.5, 10.5, 30.0], "elements": "Si Si O O O O O Si O O Si O O O Si O O O Si O O Si Si O O O O Si O O O O Si O Si O Si O Si O O O O O Si O Si Si Si O O Si Si O O O O O O Si O O O O O Si O Si Si O Si O O O O Hf O Hf Hf Hf O O O O O O Hf Hf Hf O O O Hf Hf Hf O O O O O Hf O O O O Hf Hf O O Hf O Hf O O O Hf Hf O O O Hf Hf O O Hf O Hf Hf O Hf O Hf O O O O O O O O O O O O W O O Al Al O W O O O O O O O Al O O O O W Al O O O O W", "tags": "00011101010000001100100100011011000111101101111110000000010110110001011022212212211211211212211211212222111122221212121212111122212211111111222211111111111111111111111111", "positions_angstrom": [[7.484, 8.54, 6.348], [7.099, 0.85, 6.336], [1.597, 6.34, 6.005], [5.808, 0.752, 12.056], [5.364, 3.404, 11.843], [8.173, 10.003, 11.554], [4.735, 9.194, 9.014], [1.417, 9.838, 11.272], [6.748, 2.186, 5.47], [0.092, 8.927, 11.332], [2.865, 2.581, 6.473], [6.34, 3.605, 7.58], [8.898, 7.745, 6.394], [1.711, 3.65, 6.036], [1.023, 4.974, 6.647], [5.766, 0.5, 7.236], [4.225, 5.748, 11.676], [8.211, 4.763, 11.847], [5.43, 6.338, 6.111], [4.28, 2.982, 5.832], [7.749, 2.164, 11.096], [6.027, 9.98, 8.486], [9.657, 0.68, 8.166], [10.131, 2.873, 11.563], [5.428, 6.012, 7.726], [2.886, 7.628, 7.962], [1.308, 4.886, 8.249], [5.052, 4.65, 10.845], [1.918, 6.372, 10.401], [9.919, 5.189, 6.455], [6.672, 0.35, 9.638], [9.756, 6.625, 12.715], [6.574, 5.019, 8.363], [10.076, 2.051, 8.961], [5.82, 3.424, 6.039], [1.725, 3.174, 10.217], [7.131, 0.67, 11.131], [6.282, 1.733, 14.651], [2.678, 6.25, 11.876], [6.456, 7.503, 5.682], [3.927, 1.714, 10.456], [10.069, 5.35, 10.316], [7.07, 8.876, 7.896], [1.771, 5.446, 12.97], [8.614, 3.195, 11.992], [6.378, 5.036, 9.973], [9.086, 6.102, 11.373], [4.69, 1.921, 11.892], [9.133, 9.052, 10.618], [3.097, 2.569, 8.072], [2.08, 8.963, 5.876], [1.762, 10.338, 6.706], [2.645, 7.499, 6.358], [8.332, 1.097, 7.356], [2.472, 10.2, 8.15], [7.482, 9.965, 5.536], [10.321, 6.966, 8.406], [2.521, 9.086, 10.373], [4.007, 6.961, 5.668], [0.735, 5.931, 9.365], [3.641, 1.811, 13.078], [2.395, 1.121, 5.952], [9.385, 9.924, 9.23], [4.033, 4.22, 9.682], [0.201, 0.15, 7.036], [9.241, 6.435, 7.285], [7.943, 5.784, 7.976], [0.442, 2.23, 10.345], [3.154, 8.936, 8.884], [8.537, 7.508, 10.64], [3.18, 2.879, 9.604], [5.884, 4.93, 5.384], [4.333, 4.188, 22.514], [4.336, 7.688, 22.507], [6.861, 0.694, 22.708], [9.279, 7.644, 20.437], [6.858, 7.692, 22.705], [3.077, 0.688, 24.091], [4.243, 0.778, 20.294], [8.326, 4.19, 24.103], [1.607, 7.685, 22.698], [5.85, 0.742, 19.06], [7.106, 6.564, 14.263], [-0.914, 0.701, 22.51], [7.919, 4.195, 15.468], [0.263, 5.934, 20.764], [3.078, 4.186, 24.097], [6.823, 2.622, 18.874], [1.429, 9.207, 19.058], [4.367, 2.44, 24.471], [8.689, 7.729, 16.286], [-0.918, 4.188, 22.52], [8.327, 7.691, 24.092], [6.744, 6.006, 19.023], [9.279, 4.181, 20.385], [1.927, 2.434, 24.526], [7.965, 7.708, 18.915], [8.274, 2.305, 20.327], [-0.882, 9.442, 24.454], [3.101, 1.105, 18.288], [0.495, 9.438, 22.987], [-0.915, 7.687, 22.509], [1.611, 0.691, 22.701], [1.928, 9.436, 24.512], [7.985, 4.35, 18.858], [9.48, 0.64, 20.387], [4.258, 4.038, 20.422], [5.211, 5.959, 20.759], [7.177, 5.946, 24.525], [8.33, 0.692, 24.094], [4.338, 0.698, 22.512], [0.491, 2.438, 23.0], [2.575, 1.315, 15.636], [4.366, 9.439, 24.459], [0.171, 4.342, 18.837], [5.743, 5.94, 22.996], [1.404, 2.425, 18.994], [6.858, 4.191, 22.717], [0.116, 7.506, 18.747], [1.928, 5.941, 24.522], [4.258, 7.874, 20.399], [5.745, 9.442, 22.995], [0.235, 2.579, 20.789], [0.169, 1.971, 17.582], [6.915, 9.455, 19.193], [5.537, 2.5, 20.876], [3.076, 7.685, 24.086], [0.49, 5.935, 22.999], [7.18, 9.441, 24.523], [0.094, 7.658, 16.452], [-0.883, 5.943, 24.471], [5.743, 2.442, 23.002], [0.232, 9.161, 20.838], [8.195, 9.492, 20.745], [5.545, 9.471, 20.882], [8.596, 0.177, 18.531], [3.028, 2.378, 20.476], [5.495, 7.864, 18.888], [8.134, 5.941, 20.727], [2.479, 7.138, 19.73], [7.179, 2.44, 24.53], [4.366, 5.939, 24.463], [-0.881, 2.438, 24.474], [1.607, 4.187, 22.714], [7.783, 2.279, 15.208], [8.902, 0.862, 15.62], [-0.513, 5.868, 15.328], [2.356, 8.591, 13.822], [2.814, 0.688, 13.993], [8.558, 2.698, 13.542], [3.419, 0.039, 16.704], [2.925, 7.687, 12.545], [3.087, 9.592, 20.235], [1.47, 6.162, 17.247], [2.814, 8.995, 17.524], [3.29, 9.636, 14.869], [1.086, 7.746, 14.68], [7.287, 2.327, 17.057], [0.459, 6.202, 13.828], [0.288, 9.6, 17.182], [5.124, -0.003, 16.691], [1.027, 0.779, 10.725], [2.641, 4.555, 19.228], [7.981, 6.04, 15.606], [-0.771, 0.554, 17.137], [5.451, 4.152, 18.846], [0.818, 0.549, 19.524], [1.862, 10.091, 12.878], [6.808, 6.051, 17.036], [1.315, 5.827, 18.978]]}, "run_times": ["melt and quench of 2 cells with the learned potential PET-MAD, 64 runs (170 atoms): 2,884 to 5,459 s each on 4 vCPUs (AMD EPYC).", "r²SCAN relaxation, 127 runs (170 atoms): 126 to 1,342 s each on 16 vCPUs (AMD EPYC, Intel Xeon).", "HSE06 single point, 4 runs (170 atoms): 478 to 1,537 s each on 16 vCPUs (AMD EPYC, Intel Xeon)."]}